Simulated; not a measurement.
{"formula": "PbNiIO6", "space_group": "P312", "property": "lattice thermal conductivity", "of": {"temperature_K": 300}, "method": {"name": "the phonons' Boltzmann equation by relaxation times, with three-phonon and isotope scattering but none by spins, and wave-like tunnelling between branches, on forces from r²SCAN", "program": "The DFT code and phono3py 4.13, with our own scripts for the force constants", "known_error": "In our tests near 300 K, some in PBEsol, crystals that were too anharmonic for this method or had imaginary modes came out at 0.3 to 4 times the measured value."}, "notes": ["The crystal is taken as perfectly ordered, and any mixing of its elements on one kind of site, as in a solid solution, would usually lower the conductivity, and greatly if their masses differ widely.", "The vibrations are calculated without spin–orbit coupling, which can shift them with such heavy atoms.", "The remaining notes are on the crystal's structure and ground state.", "r²SCAN can choose the wrong magnetic order, or give one to a crystal that really has none."], "caution": "Some of these results are doubtful; see the notes after them.", "values": {"conductivity_W_per_m_K": null}, "structure": {"cell": {"a": 5.096, "c": 5.434}, "sites": [["Pb", "1a", 0, 0, 0], ["Ni", "1d", "1/3", "2/3", 0.5], ["I", "1f", "2/3", "1/3", 0.5], ["O", "6l", 0.3814, 0.0087, 0.6968]], "relaxed_in": "r²SCAN", "starting_structure": "a calculated one from the Alexandria database"}, "ground_state": {"method": "r²SCAN", "program": "dft", "energy_above_hull_meV_per_atom": 0, "magnetic_order": "ferromagnetic"}, "notes_on_the_results": {"notes": ["The conductivity isn't settled, since the fitted force constants give imaginary phonons, among them one of 244i cm⁻¹ at Γ, with 90% of its kinetic energy on O. That may be the fit's error or a real instability.", "With the imaginary modes simply left out, phono3py gives 3.4 W/(m K) at 300 K, as a mean over directions, with principal values from 1.4 to 4.4. That is by relaxation times and tunnelling, and without four-phonon scattering. It may be far off, and counts as no value. In our test in DFT, five real crystals with modes of up to 110i cm⁻¹ came out at 0.3 to 1.9 times their measured conductivities.", "The forces are those of the ferromagnetic state that was calculated, at 0 K. Its spins then have less symmetry than the crystal, so the fit averages the force constants over their domains, and misses the harmonic forces by 5.4%. Heat that the spins carry is left out, and so is their scattering of phonons. That scattering would lower the lattice's part, above all where the spins are disordered. In our test at 300 K, MnF₂, MnO and MnTe, and NiO and Fe₂O₃ with a U, came out at 0.7 to 1.4 times their measured conductivities, but Cr₂O₃ at 3.4 times.", "A separate calculation of its harmonic spectrum, by frozen waves, found no imaginary mode at its own wavevectors.", "The remaining notes are on the crystal's structure and ground state.", "A distortion to a lower symmetry strains the crystal by up to 2.2% and shifts atoms by up to 0.08 Å, which is averaged out in the structure that is given.", "Without a U, the gap in r²SCAN of a compound with moments on an open d shell can be several times too narrow."]}, "run_times": {"this_property": ["Drawing of randomly displaced supercells: 1 s on 4 vCPUs (Intel Xeon).", "r²SCAN single point, 156 runs (spin-polarised): from 9 s (27 atoms, 24 k-points) to 73 s (45 atoms, 30 k-points) on 16 vCPUs, summing to 72 min.", "r²SCAN single point, 6 runs (27 atoms, 12 k-points, spin-polarised): 34 to 46 s each on 4 vCPUs (Intel Xeon), summing to 4.2 min.", "PBEsol+U single point, 4 runs (9 atoms, spin-polarised): from 12 s (45 k-points, light settings) to 21 s (72 k-points) on 4 vCPUs (Intel Xeon), summing to 59 s.", "PBEsol+U search for the lowest filling of the orbitals, 2 runs (9 atoms, 3×3×3 k-mesh, spin-polarised, light settings): 9 to 12 s each on 4 vCPUs (Intel Xeon).", "PBEsol+U relaxation, 3 runs (9 atoms, spin-polarised): from 29 s (144 k-points, 11 steps) to 43 s (320 k-points, 6 steps) on 16 vCPUs (Intel Xeon), summing to 1.8 min.", "PBEsol+U single point with band energies (9 atoms, 720 k-points, bands at 529 k-points, spin-polarised): 41 s on 16 vCPUs (Intel Xeon).", "phono3py, harmonic phonons, after a fit of force constants to given forces (9 atoms, 1,089 q-points): 42 s on 16 vCPUs (AMD EPYC).", "phono3py, phonon Boltzmann transport by relaxation times with three-phonon scattering, after a fit of force constants to given forces (9 atoms, 1,089 q-points): 2.6 min on 16 vCPUs (AMD EPYC).", "Together these used 21 vCPU-hours."]}}